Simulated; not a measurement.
{"formula": "Hf2MnSi2", "space_group": "C2/m", "property": "magnetic moments under pressure", "method": {"name": "r²SCAN, from cells of slightly less and more volume with the shape and atoms relaxed, at 0 K", "program": "dft", "known_error": "In our tests of r²SCAN on three strongly magnetic metals, the net moment's fall with pressure was within 12% of the measured one in two of them, but three times too small in YFe₂, and in 29 crystals whose d ln m/d ln V was 1 or more, another meta-GGA found no magnetic order in half, and typically differed by a factor of two in the rest."}, "notes": ["The values leave out spin–orbit coupling.", "The remaining notes are on the crystal's structure and ground state.", "r²SCAN can give a metal moments that are too large, or that the real one lacks, and can choose the wrong order."], "structure": {"cell": {"a": 10.23, "b": 3.796, "c": 9.472, "beta": 118.7}, "sites": [["Hf", "4i", 0.0087, 0, 0.1786], ["Hf", "4i", 0.1935, 0, 0.6066], ["Mn", "4i", 0.2798, 0, 0.1278], ["Si", "4i", 0.3681, 0, 0.9332], ["Si", "4i", 0.4828, 0, 0.617]], "relaxed_in": "r²SCAN", "starting_structure": "a calculated one from the Open Quantum Materials Database"}, "values": {"log_moment_slope_with_log_volume": 2.43, "hydrostatic_bulk_modulus_GPa": 138}, "ground_state": {"method": "r²SCAN", "program": "dft", "energy_above_hull_meV_per_atom": 42, "magnetic_order": "antiferromagnetic"}, "notes_on_the_results": {"notes": ["With 2% less and more volume (steps of 0.02 in ln V), and the shape and atoms relaxed, in the same magnetic order, the pressure changes by +2.85 and −2.67 GPa, which is a bulk modulus of 138 GPa. Each 1% of volume changes a by 0.34%, b by 0.43% and c by 0.25%, and the angles too.", "The integral of the spin density's size, which is 0.68 μB per atom, changes by −5.22% when squeezed and by +4.52% when stretched, so d ln m/d ln V is 2.43."]}, "run_times": {"this_property": ["r²SCAN relaxation in a fixed cell, 7 runs (20 atoms, 270 k-points, spin-polarised): from 54 s (3 steps) to 2.0 min (4 steps) on 16 vCPUs, summing to 10 min."]}}